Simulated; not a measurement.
{"series": "Knocking atoms off bare Ge(100), with buckled dimers (p(2×2)), then modified (added HF: 1 in the cell, or 0.8 per nm²), along the normal", "what_changes": "the kicked atoms", "about": "These values are gathered from the members' own records, and the series may have further members that aren't given here. A pair of members is compared in the methods that have both. The methods disagree on it if two put it in opposite orders, each by more than any stated margin, and it's otherwise too close to tell if one is within that margin. Signs are counted likewise. A percentage is null where the mean size is within the margin. Agreement between methods doesn't show that they're right.", "quantities": [{"quantity": "the least kick that takes it off, in eV", "methods_and_checks": ["Molecular dynamics in r²SCAN in VASP, on few k-points, with each threshold found to within 3%. Where surfaces are compared, each has one site, chosen for its few bonds to the host, and beside a foreign atom if any is. It needn't be the easiest site. A group's atoms all get the same velocity, and the threshold for a recoil of just one of them could be quite different. A sample was searched again in other functionals. Three thresholds in r²SCAN were checked against electron-beam damage. A threshold's largest part is the energy to free an atom, which was checked by 24 elements' cohesive energies, without zero-point or spin–orbit terms. In r²SCAN those are a mean of 0.36 eV (6%) off, and the differences between elements 0.51 eV (25%), of which 94% have the right sign. The three thresholds meet the marks that were set beforehand, but those differences miss theirs, of 20%, so a comparison between elemental solids is rough."], "members": [{"member": "F from atom 73, with 1 bond to Ge", "note": "Its own record lists doubts.", "r²SCAN": 5.13}, {"member": "H from atom 72, with 1 bond to Ge", "r²SCAN": 3.18}]}, {"quantity": "the frozen removal energy, in eV", "methods_and_checks": ["In VASP, on few k-points. The energy to take the kicked atoms far away with every atom frozen, theirs and the slab's, as single points on the r²SCAN structure. The slab and the free atoms are each neutral, and each the lowest that a few starting spins led to. The other methods start from r²SCAN's electronic states, and only rVV10 has long-range dispersion. Nothing relaxes, so it's more than a desorption energy. It can't be measured."], "members": [{"member": "F from atom 73, with 1 bond to Ge", "note": "Its own record lists doubts.", "r²SCAN": 4.87, "r²SCAN+rVV10": 4.9, "PBEsol": 5.24, "RPBE": 4.69, "HSE06": 4.74}, {"member": "H from atom 72, with 1 bond to Ge", "r²SCAN": 3.13, "r²SCAN+rVV10": 3.14, "PBEsol": 3.09, "RPBE": 2.9, "HSE06": 3.11}], "agreement": {"margin": 0.1, "all methods": {"on_each_member's_sign": {"agree": 2, "disagree": 0}, "on_each_pair's_order": {"agree": 1, "disagree": 0}}, "r²SCAN+rVV10 against r²SCAN": {"on_each_member's_sign": {"agree": 2, "disagree": 0}, "on_each_pair's_order": {"agree": 1, "disagree": 0}, "mean_difference": 0.02, "mean_absolute_difference_as_percent_of_the_mean_size": 0.5, "mean_absolute_difference_in_changes_between_members_as_percent_of_their_mean_size": 1.1}, "PBEsol against r²SCAN": {"on_each_member's_sign": {"agree": 2, "disagree": 0}, "on_each_pair's_order": {"agree": 1, "disagree": 0}, "mean_difference": 0.165, "mean_absolute_difference_as_percent_of_the_mean_size": 5.1, "mean_absolute_difference_in_changes_between_members_as_percent_of_their_mean_size": 23.6}, "RPBE against r²SCAN": {"on_each_member's_sign": {"agree": 2, "disagree": 0}, "on_each_pair's_order": {"agree": 1, "disagree": 0}, "mean_difference": -0.205, "mean_absolute_difference_as_percent_of_the_mean_size": 5.1, "mean_absolute_difference_in_changes_between_members_as_percent_of_their_mean_size": 2.9}, "HSE06 against r²SCAN": {"on_each_member's_sign": {"agree": 2, "disagree": 0}, "on_each_pair's_order": {"agree": 1, "disagree": 0}, "mean_difference": -0.075, "mean_absolute_difference_as_percent_of_the_mean_size": 1.9, "mean_absolute_difference_in_changes_between_members_as_percent_of_their_mean_size": 6.3}}}]}